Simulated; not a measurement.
{"series": "On LiF(100), MCl₃ hands one Cl to one Li atom, and leaves with one of the surface's halogen atoms", "what_changes": "the central atom M", "about": "These values are gathered from the members' own records, and the series may have further members that aren't given here. A pair of members is compared in the methods that have both. The methods disagree on it if two put it in opposite orders, each by more than any stated margin, and it's otherwise too close to tell if one is within that margin. Signs are counted likewise. A percentage is null where the mean size is within the margin. Agreement between methods doesn't show that they're right.", "quantities": [{"quantity": "the barrier from the lowest earlier minimum on the surface to the saddle, in eV", "methods_and_checks": ["A model of a step in thermal atomic layer etching. Materials and reagents are varied systematically, so this pair needn't be a known or workable etch. A star marks what is bound to the surface. Each gas is the one written molecule, though some would condense or form dimers, as those of Al and Ga do strongly. Plane-wave PAW DFT on slabs in the DFT code, with no zero-point terms. A learned potential proposed the structures, r²SCAN+rVV10 converged them, and any other method is a single point on those. This sort missed our check against the temperatures at which chlorosilanes begin to exchange Cl for F on fluoride powders, which tests only an order. Over 14 cases, the path's highest point over the free reagent in r²SCAN+rVV10 put 16 of 22 like pairs (73%) in the measured order, where the mark was 75% and chance gives 50%. No other reagent or sort of surface was tested. Si(CH₃)₄, which doesn't react, lay above SiCl₄ on 5 of the 5 fluorides that have both values, where the mark was 5 of 6. No single step's measured barrier was found. RPBE has no dispersion term, so can put a state that dispersion binds, as it does a large adsorbed molecule, far too high. The methods' agreement is therefore also counted without it. A search with twice the effort and another seed led DFT to a highest saddle or a product over 0.1 eV lower in 8 of 28 repeated cases (by up to 1.19 eV), and to another sort of outcome in 3. On bare oxides alone, it found a lower one in 4 of 7. "], "members": [{"member": "Al", "note": "F* + AlCl₃ → Cl* + AlFCl₂. Al goes to a bridging F of the same Li atom. The Al–F bond is already made at the path's start, and its forming may have a barrier. In r²SCAN+rVV10 this path's own products lie 1.0 eV above the saddle.", "r²SCAN+rVV10": 0.94, "HSE06-D3(BJ)": 0.88, "rev-vdW-DF2": 0.92, "RPBE": 1.02, "ωB97M-V": 0.91}, {"member": "B", "note": "F* + BCl₃ → Cl* + BFCl₂. B goes to a bridging F of the same Li atom. Its own record lists a doubt. Its saddle is very loose, or another motion's.", "r²SCAN+rVV10": 0.54, "HSE06-D3(BJ)": 0.52, "rev-vdW-DF2": 0.48, "RPBE": 0.26, "ωB97M-V": 0.54}, {"member": "Ga", "note": "F* + GaCl₃ → Cl* + GaFCl₂. Ga goes to a bridging F that isn't bonded to that Li atom. Its path ends far above the lowest product."}, {"member": "P", "note": "F* + PCl₃ → Cl* + PFCl₂. P goes to a bridging F that isn't bonded to that Li atom. In r²SCAN+rVV10 this path's own products lie 0.6 eV above the saddle. Its path ends far above the lowest product."}], "agreement": {"margin": 0.03, "all methods but RPBE": {"on_each_member's_sign": {"agree": 2, "disagree": 0}, "on_each_pair's_order": {"agree": 1, "disagree": 0}}, "all methods": {"on_each_member's_sign": {"agree": 2, "disagree": 0}, "on_each_pair's_order": {"agree": 1, "disagree": 0}}, "HSE06-D3(BJ) against r²SCAN+rVV10": {"on_each_member's_sign": {"agree": 2, "disagree": 0}, "on_each_pair's_order": {"agree": 1, "disagree": 0}, "mean_difference": -0.04, "mean_absolute_difference_as_percent_of_the_mean_size": 5.4, "mean_absolute_difference_in_changes_between_members_as_percent_of_their_mean_size": 10.0}, "rev-vdW-DF2 against r²SCAN+rVV10": {"on_each_member's_sign": {"agree": 2, "disagree": 0}, "on_each_pair's_order": {"agree": 1, "disagree": 0}, "mean_difference": -0.04, "mean_absolute_difference_as_percent_of_the_mean_size": 5.4, "mean_absolute_difference_in_changes_between_members_as_percent_of_their_mean_size": 10.0}, "ωB97M-V against r²SCAN+rVV10": {"on_each_member's_sign": {"agree": 2, "disagree": 0}, "on_each_pair's_order": {"agree": 1, "disagree": 0}, "mean_difference": -0.015, "mean_absolute_difference_as_percent_of_the_mean_size": 2.0, "mean_absolute_difference_in_changes_between_members_as_percent_of_their_mean_size": 7.5}, "RPBE against r²SCAN+rVV10": {"on_each_member's_sign": {"agree": 2, "disagree": 0}, "on_each_pair's_order": {"agree": 1, "disagree": 0}, "mean_difference": -0.1, "mean_absolute_difference_as_percent_of_the_mean_size": 24.3, "mean_absolute_difference_in_changes_between_members_as_percent_of_their_mean_size": 90.0}}}, {"quantity": "the largest rise on the whole way from the reactants to the products, any desorption included, in eV", "methods_and_checks": ["A model of a step in thermal atomic layer etching. Materials and reagents are varied systematically, so this pair needn't be a known or workable etch. A star marks what is bound to the surface. Each gas is the one written molecule, though some would condense or form dimers, as those of Al and Ga do strongly. Plane-wave PAW DFT on slabs in the DFT code, with no zero-point terms. A learned potential proposed the structures, r²SCAN+rVV10 converged them, and any other method is a single point on those. This sort missed our check against the temperatures at which chlorosilanes begin to exchange Cl for F on fluoride powders, which tests only an order. Over 14 cases, the path's highest point over the free reagent in r²SCAN+rVV10 put 16 of 22 like pairs (73%) in the measured order, where the mark was 75% and chance gives 50%. No other reagent or sort of surface was tested. Si(CH₃)₄, which doesn't react, lay above SiCl₄ on 5 of the 5 fluorides that have both values, where the mark was 5 of 6. No single step's measured barrier was found. RPBE has no dispersion term, so can put a state that dispersion binds, as it does a large adsorbed molecule, far too high. The methods' agreement is therefore also counted without it. A search with twice the effort and another seed led DFT to a highest saddle or a product over 0.1 eV lower in 8 of 28 repeated cases (by up to 1.19 eV), and to another sort of outcome in 3. On bare oxides alone, it found a lower one in 4 of 7. "], "members": [{"member": "Al", "note": "F* + AlCl₃ → Cl* + AlFCl₂. Al goes to a bridging F of the same Li atom. The Al–F bond is already made at the path's start, and its forming may have a barrier. In r²SCAN+rVV10 this path's own products lie 1.0 eV above the saddle.", "r²SCAN+rVV10": 1.94, "HSE06-D3(BJ)": 2.07, "rev-vdW-DF2": 1.72, "RPBE": 1.17, "ωB97M-V": 1.85}, {"member": "B", "note": "F* + BCl₃ → Cl* + BFCl₂. B goes to a bridging F of the same Li atom. In r²SCAN+rVV10 it is the leaving molecule's desorption (with any later settling of the surface), after the exchange, from the most strongly bound state that a separate search found, into which no path was calculated. Along the path alone it's 0.54 eV. Its own record lists a doubt. Its saddle is very loose, or another motion's.", "r²SCAN+rVV10": 0.88, "HSE06-D3(BJ)": 0.99, "rev-vdW-DF2": 0.65, "RPBE": 0.42, "ωB97M-V": 0.84}, {"member": "Ga", "note": "F* + GaCl₃ → Cl* + GaFCl₂. Ga goes to a bridging F that isn't bonded to that Li atom. Its path ends far above the lowest product."}, {"member": "P", "note": "F* + PCl₃ → Cl* + PFCl₂. P goes to a bridging F that isn't bonded to that Li atom. In r²SCAN+rVV10 this path's own products lie 0.6 eV above the saddle. Its path ends far above the lowest product."}], "agreement": {"margin": 0.03, "all methods but RPBE": {"on_each_member's_sign": {"agree": 2, "disagree": 0}, "on_each_pair's_order": {"agree": 1, "disagree": 0}}, "all methods": {"on_each_member's_sign": {"agree": 2, "disagree": 0}, "on_each_pair's_order": {"agree": 1, "disagree": 0}}, "HSE06-D3(BJ) against r²SCAN+rVV10": {"on_each_member's_sign": {"agree": 2, "disagree": 0}, "on_each_pair's_order": {"agree": 1, "disagree": 0}, "mean_difference": 0.12, "mean_absolute_difference_as_percent_of_the_mean_size": 8.5, "mean_absolute_difference_in_changes_between_members_as_percent_of_their_mean_size": 1.9}, "rev-vdW-DF2 against r²SCAN+rVV10": {"on_each_member's_sign": {"agree": 2, "disagree": 0}, "on_each_pair's_order": {"agree": 1, "disagree": 0}, "mean_difference": -0.225, "mean_absolute_difference_as_percent_of_the_mean_size": 16.0, "mean_absolute_difference_in_changes_between_members_as_percent_of_their_mean_size": 0.9}, "ωB97M-V against r²SCAN+rVV10": {"on_each_member's_sign": {"agree": 2, "disagree": 0}, "on_each_pair's_order": {"agree": 1, "disagree": 0}, "mean_difference": -0.065, "mean_absolute_difference_as_percent_of_the_mean_size": 4.6, "mean_absolute_difference_in_changes_between_members_as_percent_of_their_mean_size": 4.7}, "RPBE against r²SCAN+rVV10": {"on_each_member's_sign": {"agree": 2, "disagree": 0}, "on_each_pair's_order": {"agree": 1, "disagree": 0}, "mean_difference": -0.615, "mean_absolute_difference_as_percent_of_the_mean_size": 43.6, "mean_absolute_difference_in_changes_between_members_as_percent_of_their_mean_size": 29.2}}}, {"quantity": "the saddle's energy from the gas, in eV", "methods_and_checks": ["A model of a step in thermal atomic layer etching. Materials and reagents are varied systematically, so this pair needn't be a known or workable etch. A star marks what is bound to the surface. Each gas is the one written molecule, though some would condense or form dimers, as those of Al and Ga do strongly. Plane-wave PAW DFT on slabs in the DFT code, with no zero-point terms. A learned potential proposed the structures, r²SCAN+rVV10 converged them, and any other method is a single point on those. This sort missed our check against the temperatures at which chlorosilanes begin to exchange Cl for F on fluoride powders, which tests only an order. Over 14 cases, the path's highest point over the free reagent in r²SCAN+rVV10 put 16 of 22 like pairs (73%) in the measured order, where the mark was 75% and chance gives 50%. No other reagent or sort of surface was tested. Si(CH₃)₄, which doesn't react, lay above SiCl₄ on 5 of the 5 fluorides that have both values, where the mark was 5 of 6. No single step's measured barrier was found. RPBE has no dispersion term, so can put a state that dispersion binds, as it does a large adsorbed molecule, far too high. The methods' agreement is therefore also counted without it. A search with twice the effort and another seed led DFT to a highest saddle or a product over 0.1 eV lower in 8 of 28 repeated cases (by up to 1.19 eV), and to another sort of outcome in 3. On bare oxides alone, it found a lower one in 4 of 7. "], "members": [{"member": "Al", "note": "F* + AlCl₃ → Cl* + AlFCl₂. Al goes to a bridging F of the same Li atom. The Al–F bond is already made at the path's start, and its forming may have a barrier. In r²SCAN+rVV10 this path's own products lie 1.0 eV above the saddle.", "r²SCAN+rVV10": -0.94, "HSE06-D3(BJ)": -1.24, "rev-vdW-DF2": -0.68, "RPBE": 0.08, "ωB97M-V": -0.91}, {"member": "B", "note": "F* + BCl₃ → Cl* + BFCl₂. B goes to a bridging F of the same Li atom. Its own record lists a doubt. Its saddle is very loose, or another motion's.", "r²SCAN+rVV10": -0.27, "HSE06-D3(BJ)": -0.5, "rev-vdW-DF2": -0.14, "RPBE": 0.42, "ωB97M-V": -0.28}, {"member": "Ga", "note": "F* + GaCl₃ → Cl* + GaFCl₂. Ga goes to a bridging F that isn't bonded to that Li atom. Its path ends far above the lowest product."}, {"member": "P", "note": "F* + PCl₃ → Cl* + PFCl₂. P goes to a bridging F that isn't bonded to that Li atom. In r²SCAN+rVV10 this path's own products lie 0.6 eV above the saddle. Its path ends far above the lowest product."}], "agreement": {"margin": 0.03, "all methods but RPBE": {"on_each_member's_sign": {"agree": 2, "disagree": 0}, "on_each_pair's_order": {"agree": 1, "disagree": 0}}, "all methods": {"on_each_member's_sign": {"agree": 0, "disagree": 2}, "on_each_pair's_order": {"agree": 1, "disagree": 0}}, "HSE06-D3(BJ) against r²SCAN+rVV10": {"on_each_member's_sign": {"agree": 2, "disagree": 0}, "on_each_pair's_order": {"agree": 1, "disagree": 0}, "mean_difference": -0.265, "mean_absolute_difference_as_percent_of_the_mean_size": 43.8, "mean_absolute_difference_in_changes_between_members_as_percent_of_their_mean_size": 10.4}, "rev-vdW-DF2 against r²SCAN+rVV10": {"on_each_member's_sign": {"agree": 2, "disagree": 0}, "on_each_pair's_order": {"agree": 1, "disagree": 0}, "mean_difference": 0.195, "mean_absolute_difference_as_percent_of_the_mean_size": 32.2, "mean_absolute_difference_in_changes_between_members_as_percent_of_their_mean_size": 19.4}, "ωB97M-V against r²SCAN+rVV10": {"on_each_member's_sign": {"agree": 2, "disagree": 0}, "on_each_pair's_order": {"agree": 1, "disagree": 0}, "mean_difference": 0.01, "mean_absolute_difference_as_percent_of_the_mean_size": 3.3, "mean_absolute_difference_in_changes_between_members_as_percent_of_their_mean_size": 6.0}, "RPBE against r²SCAN+rVV10": {"on_each_member's_sign": {"agree": 0, "disagree": 2}, "on_each_pair's_order": {"agree": 1, "disagree": 0}, "mean_difference": 0.855, "mean_absolute_difference_as_percent_of_the_mean_size": 141.3, "mean_absolute_difference_in_changes_between_members_as_percent_of_their_mean_size": 49.3}}}, {"quantity": "the adsorption energy, in eV", "methods_and_checks": ["A model of a step in thermal atomic layer etching. Materials and reagents are varied systematically, so this pair needn't be a known or workable etch. A star marks what is bound to the surface. Each gas is the one written molecule, though some would condense or form dimers, as those of Al and Ga do strongly. Plane-wave PAW DFT on slabs in the DFT code, with no zero-point terms. A learned potential proposed the structures, r²SCAN+rVV10 converged them, and any other method is a single point on those. This sort missed our check against the temperatures at which chlorosilanes begin to exchange Cl for F on fluoride powders, which tests only an order. Over 14 cases, the path's highest point over the free reagent in r²SCAN+rVV10 put 16 of 22 like pairs (73%) in the measured order, where the mark was 75% and chance gives 50%. No other reagent or sort of surface was tested. Si(CH₃)₄, which doesn't react, lay above SiCl₄ on 5 of the 5 fluorides that have both values, where the mark was 5 of 6. No single step's measured barrier was found. RPBE has no dispersion term, so can put a state that dispersion binds, as it does a large adsorbed molecule, far too high. The methods' agreement is therefore also counted without it. A search with twice the effort and another seed led DFT to a highest saddle or a product over 0.1 eV lower in 8 of 28 repeated cases (by up to 1.19 eV), and to another sort of outcome in 3. On bare oxides alone, it found a lower one in 4 of 7. "], "members": [{"member": "Al", "note": "F* + AlCl₃ → Cl* + AlFCl₂. The gas is bound as an adduct, by its Al to the surface's F.", "r²SCAN+rVV10": -1.88, "HSE06-D3(BJ)": -2.12, "rev-vdW-DF2": -1.6, "RPBE": -0.93, "ωB97M-V": -1.82}, {"member": "B", "note": "F* + BCl₃ → Cl* + BFCl₂. The gas is bound as an adduct, by its B to the surface's F. Its own record lists a doubt.", "r²SCAN+rVV10": -0.81, "HSE06-D3(BJ)": -1.02, "rev-vdW-DF2": -0.61, "RPBE": 0.08, "ωB97M-V": -0.82}, {"member": "Ga", "note": "F* + GaCl₃ → Cl* + GaFCl₂. The gas is bound as an adduct, by its Ga to the surface's F. Its own record lists a doubt.", "r²SCAN+rVV10": -1.34, "HSE06-D3(BJ)": -1.54, "rev-vdW-DF2": -1.04, "RPBE": -0.35, "ωB97M-V": -1.27}, {"member": "P", "note": "F* + PCl₃ → Cl* + PFCl₂. Its own record lists a doubt.", "r²SCAN+rVV10": -0.44, "HSE06-D3(BJ)": -0.64, "rev-vdW-DF2": -0.33, "RPBE": 0.24, "ωB97M-V": -0.43}], "agreement": {"margin": 0.03, "all methods but RPBE": {"on_each_member's_sign": {"agree": 4, "disagree": 0}, "on_each_pair's_order": {"agree": 6, "disagree": 0}}, "all methods": {"on_each_member's_sign": {"agree": 2, "disagree": 2}, "on_each_pair's_order": {"agree": 6, "disagree": 0}}, "HSE06-D3(BJ) against r²SCAN+rVV10": {"on_each_member's_sign": {"agree": 4, "disagree": 0}, "on_each_pair's_order": {"agree": 6, "disagree": 0}, "mean_difference": -0.213, "mean_absolute_difference_as_percent_of_the_mean_size": 19.0, "mean_absolute_difference_in_changes_between_members_as_percent_of_their_mean_size": 2.7}, "rev-vdW-DF2 against r²SCAN+rVV10": {"on_each_member's_sign": {"agree": 4, "disagree": 0}, "on_each_pair's_order": {"agree": 6, "disagree": 0}, "mean_difference": 0.222, "mean_absolute_difference_as_percent_of_the_mean_size": 19.9, "mean_absolute_difference_in_changes_between_members_as_percent_of_their_mean_size": 13.4}, "ωB97M-V against r²SCAN+rVV10": {"on_each_member's_sign": {"agree": 4, "disagree": 0}, "on_each_pair's_order": {"agree": 6, "disagree": 0}, "mean_difference": 0.0325, "mean_absolute_difference_as_percent_of_the_mean_size": 3.4, "mean_absolute_difference_in_changes_between_members_as_percent_of_their_mean_size": 6.0}, "RPBE against r²SCAN+rVV10": {"on_each_member's_sign": {"agree": 2, "disagree": 2}, "on_each_pair's_order": {"agree": 6, "disagree": 0}, "mean_difference": 0.877, "mean_absolute_difference_as_percent_of_the_mean_size": 78.5, "mean_absolute_difference_in_changes_between_members_as_percent_of_their_mean_size": 20.4}}}, {"quantity": "the reaction energy, in eV", "methods_and_checks": ["A model of a step in thermal atomic layer etching. Materials and reagents are varied systematically, so this pair needn't be a known or workable etch. A star marks what is bound to the surface. Each gas is the one written molecule, though some would condense or form dimers, as those of Al and Ga do strongly. Plane-wave PAW DFT on slabs in the DFT code, with no zero-point terms. A learned potential proposed the structures, r²SCAN+rVV10 converged them, and any other method is a single point on those. This sort missed our check against the temperatures at which chlorosilanes begin to exchange Cl for F on fluoride powders, which tests only an order. Over 14 cases, the path's highest point over the free reagent in r²SCAN+rVV10 put 16 of 22 like pairs (73%) in the measured order, where the mark was 75% and chance gives 50%. No other reagent or sort of surface was tested. Si(CH₃)₄, which doesn't react, lay above SiCl₄ on 5 of the 5 fluorides that have both values, where the mark was 5 of 6. No single step's measured barrier was found. RPBE has no dispersion term, so can put a state that dispersion binds, as it does a large adsorbed molecule, far too high. The methods' agreement is therefore also counted without it. A search with twice the effort and another seed led DFT to a highest saddle or a product over 0.1 eV lower in 8 of 28 repeated cases (by up to 1.19 eV), and to another sort of outcome in 3. On bare oxides alone, it found a lower one in 4 of 7. "], "members": [{"member": "Al", "note": "F* + AlCl₃ → Cl* + AlFCl₂.", "r²SCAN+rVV10": 0.06, "HSE06-D3(BJ)": -0.06, "rev-vdW-DF2": 0.12, "RPBE": 0.24, "ωB97M-V": 0.03}, {"member": "B", "note": "F* + BCl₃ → Cl* + BFCl₂. Its own record lists a doubt.", "r²SCAN+rVV10": -0.31, "HSE06-D3(BJ)": -0.44, "rev-vdW-DF2": -0.19, "RPBE": -0.09, "ωB97M-V": -0.36}, {"member": "Ga", "note": "F* + GaCl₃ → Cl* + GaFCl₂. The surface after is in the lowest form that was found with the ligand on that atom, and not the path's own. Its own record lists a doubt.", "r²SCAN+rVV10": 0.64, "rev-vdW-DF2": 0.71, "RPBE": 0.78, "HSE06-D3(BJ)": 0.52, "ωB97M-V": 0.62}, {"member": "P", "note": "F* + PCl₃ → Cl* + PFCl₂. The surface after is in the lowest form that was found with the ligand on that atom, and not the path's own. Its own record lists a doubt.", "r²SCAN+rVV10": -0.01, "rev-vdW-DF2": 0.12, "RPBE": 0.22, "HSE06-D3(BJ)": -0.13, "ωB97M-V": -0.09}], "agreement": {"margin": 0.03, "all methods but RPBE": {"on_each_member's_sign": {"agree": 2, "disagree": 2}, "on_each_pair's_order": {"agree": 5, "disagree": 0, "too_close_to_tell": 1}}, "all methods": {"on_each_member's_sign": {"agree": 2, "disagree": 2}, "on_each_pair's_order": {"agree": 5, "disagree": 0, "too_close_to_tell": 1}}, "HSE06-D3(BJ) against r²SCAN+rVV10": {"on_each_member's_sign": {"agree": 2, "disagree": 1, "too_close_to_tell": 1}, "on_each_pair's_order": {"agree": 6, "disagree": 0}, "mean_difference": -0.122, "mean_absolute_difference_as_percent_of_the_mean_size": 48.0, "mean_absolute_difference_in_changes_between_members_as_percent_of_their_mean_size": 1.0}, "rev-vdW-DF2 against r²SCAN+rVV10": {"on_each_member's_sign": {"agree": 3, "disagree": 0, "too_close_to_tell": 1}, "on_each_pair's_order": {"agree": 5, "disagree": 0, "too_close_to_tell": 1}, "mean_difference": 0.095, "mean_absolute_difference_as_percent_of_the_mean_size": 37.3, "mean_absolute_difference_in_changes_between_members_as_percent_of_their_mean_size": 8.9}, "ωB97M-V against r²SCAN+rVV10": {"on_each_member's_sign": {"agree": 2, "disagree": 0, "too_close_to_tell": 2}, "on_each_pair's_order": {"agree": 6, "disagree": 0}, "mean_difference": -0.045, "mean_absolute_difference_as_percent_of_the_mean_size": 17.6, "mean_absolute_difference_in_changes_between_members_as_percent_of_their_mean_size": 6.8}, "RPBE against r²SCAN+rVV10": {"on_each_member's_sign": {"agree": 3, "disagree": 0, "too_close_to_tell": 1}, "on_each_pair's_order": {"agree": 5, "disagree": 0, "too_close_to_tell": 1}, "mean_difference": 0.193, "mean_absolute_difference_as_percent_of_the_mean_size": 75.5, "mean_absolute_difference_in_changes_between_members_as_percent_of_their_mean_size": 10.6}}}]}